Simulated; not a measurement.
{"formula": "CaSeO4", "space_group": "I4_1/a", "property": "point defect", "of": {"defect": "Ca vacancy"}, "method": {"name": "HSE06 supercell at one k-point, with the atoms held where r²SCAN left them after a search in PBEsol, and corrected for its size", "program": "VASP 6.6.1, with our DFT code for the band gap and the permittivities, and pydefect 0.10.1 for the correction", "known_error": "This sort of defect wasn't checked systematically, but donors' levels deeper than 0.1 eV were 0.3 eV from measured ones on average, and anion vacancies' 0.5 eV; it binds localised holes less deeply than our study in r²SCAN, by up to 2 eV in the widest gaps."}, "notes": ["Charges from +4 to −2 were calculated, in a supercell of 60 atoms whose images lie 9.9 Å apart. There, at one mean-value k-point, away from Γ, VASP relaxed 47 defect structures with PBEsol, and then, with r²SCAN, the best at each charge that the defect held. A relaxation stops, often at its first step in the second functional, once it is predicted to gain under 4 meV more in the first or 8 meV in the second, and that gain is counted. One that runs out of steps may have up to 50 meV left. The size correction (after Kumagai and Oba) uses a static permittivity of 8.7 to 10.1 by axis.", "Only the nearest neighbours are listed, so longer bonds may be left out.", "The remaining notes are on the crystal's structure and ground state.", "The gap in r²SCAN is typically 20 to 30% too narrow, by our tests."], "caution": "Some of these results are doubtful; see the notes after them.", "values": {"host_band_gap_eV": 5.78, "stable_charges": null, "transition_levels": [{"charges": "+3/+1", "above_valence_band_eV": null, "below_conduction_band_eV": null}, {"charges": "+1/0", "above_valence_band_eV": 1.19, "below_conduction_band_eV": 4.59}, {"charges": "0/-2", "above_valence_band_eV": 1.62, "below_conduction_band_eV": 4.15}]}, "structure": {"origin_choice": 2, "cell": {"a": 5.055, "c": 11.631}, "sites": [["Ca", "4a", 0, 0.25, 0.125], ["Se", "4b", 0, 0.25, 0.625], ["O", "16f", 0.1319, 0.009, 0.7014]], "relaxed_in": "r²SCAN", "starting_structure": "a calculated one from the Materials Project"}, "ground_state": {"method": "r²SCAN", "program": "our DFT code", "energy_above_hull_meV_per_atom": 0, "magnetic_order": "none"}, "notes_on_the_results": {"notes": ["VASP then ran HSE06 on five of the defect's structures and on the perfect cell, with the atoms held. Those are the states that were stable in r²SCAN or might become so, and the hybrid hasn't tested any other charge. The valence-band top is the perfect cell's highest level, moved by r²SCAN's step from its k-point to the true top, and the gap of 5.8 eV is HSE06's by our DFT code.", "The study in r²SCAN has these doubts. At a charge of +3, but for the move of the valence-band top to HSE06's, holes are bound hardly more deeply than in the perfect crystal, if at all, and may lie on the host. So that charge isn't counted. By this method a hole also traps itself in the perfect crystal, by 0.82 eV, so no more than the rest of its depth binds it to the defect. Whether a charge more positive than +1 is stable isn't known, since that turns on an energy that this method can't give. The hybrid ran only on its structures, so a level beside a charge of +3 isn't settled here either.", "As the Fermi level rises through the gap, the defect's charge seems to go from +3 to +1, then 0, then −2. (+3/+1) isn't settled: at a charge of +2, a further electron may well be held like the one before it, but this method can't show by how much. Whatever that state's energy, the charges +3 and +1 cross 1.18 eV above the valence-band top and 4.60 eV below the conduction-band bottom. The charge of +1 may not be stable at all, since the state at a charge of +2 may lie lower. (+1/0) lies 1.19 eV above the valence-band top and 4.59 eV below the conduction-band bottom. (0/−2) lies 1.62 eV above the valence-band top and 4.15 eV below the conduction-band bottom. It takes more than one electron at once (negative U), and there the charge −1 lies 0.37 eV higher.", "Counting from the valence-band top, the study from r²SCAN's energies, in the same gap, has (+3/+1) unsettled at 1.22 eV; (+1/−1) unsettled at 1.22 eV; (−1/−2) at 2.00 eV. That study's energy at a charge of −1 isn't plain r²SCAN's, whose self-interaction tends to spread a carrier. The trapped hole's energy is taken from its orbital, as calculated in the same structure without that carrier. Not all of that study's levels are settled.", "At a charge of −2, its 8 nearest O (at first 2.44 to 2.50 Å away) move about 0.1 Å outwards. At a charge of 0, one O atom nearby moves 1.1 Å, and then has 1 O at 1.45 Å. At a charge of +1, with one unpaired electron and 88% of the atoms' spin on two O, one O atom nearby moves 2.0 Å towards the site, and then has 1 O at 1.28 Å. At a charge of +3, with one unpaired electron and 93% of the atoms' spin on three O, one O atom nearby moves 1.9 Å towards the site, and then has 1 O at 1.19 Å, while one other O atom moves 1.2 Å towards the site.", "At a charge of +3, HSE06 leaves a force of 1.5 eV/Å, net of any in the perfect cell, on an atom, so that state might gain up to some tenths of an eV by relaxing. With self-interaction taken out, the study in r²SCAN traps a hole 2.00 eV from the valence-band top, at a charge of −1. Methods can differ by half an eV or more on such a carrier, even on one structure.", "At a charge of +4 at least one starting structure didn't settle, or rearranged the whole cell, and is left out. At a charge of 0 or above, the vacancy's holes can bond the anions around it in many ways. So further starting structures brought those anions together, or moved one towards the empty site. The most promising new structures, if any, were also relaxed in r²SCAN, and count where it finds them clearly lower. A still lower one isn't ruled out.", "HSE06 often makes so wide a gap too narrow, by a few tenths of an eV or, in the widest, by over 2 eV, so levels may lie further from one edge or both than is given, and one just inside the true gap may be missed.", "Another form of this crystal is 1 meV per atom lower, so this one may be unstable to a distortion that this supercell can't hold."]}, "run_times": {"this_property": ["Our DFT code, r²SCAN single point (12 atoms, 75 k-points): 6 s on 4 vCPUs (AMD EPYC).", "Our DFT code, HSE06 single point with band energies (12 atoms, 32 k-points, bands at 1 k-point): 21 s on 16 vCPUs (AMD EPYC).", "Our DFT code, r²SCAN single point with band energies (12 atoms, 128 k-points, bands at 4 k-points): 9 s on 4 vCPUs (AMD EPYC).", "Our DFT code, r²SCAN DFPT Γ-point phonons, permittivity and Born charges with their ground state (12 atoms, 75 k-points, further k-points of its own for the field's response): 24 s on 16 vCPUs (Intel Xeon).", "pydefect, finite-size charge corrections, 55 runs: 2 to 4 s each on 4 vCPUs, summing to 2.0 min.", "Its runs, timed or not, include those on the perfect crystal, and the semilocal search for the defect's structures."]}}